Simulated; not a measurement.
{"formula": "Na3Y3US8", "space_group": "R-3m", "property": "Bader charges", "method": {"name": "r²SCAN, with Bader's analysis of the density", "program": "our DFT code", "known_error": "In our tests on over 100 crystals, our DFT code's and VASP's mean charges of an element differed by 0.01 e in the median, and by about 0.3 e at most, in perchlorates, where our DFT code's match a calculation with all the electrons."}, "notes": ["Sites are numbered by element in the order of the structure's list, and are given only where an element's atoms differ by 0.05 e or more.", "A Bader charge is not an oxidation state: in a salt it's usually smaller, and in an alloy it also counts how the atoms share the space.", "Our own script averages the atoms' charges, and gives any maximum of the density on a bond between two like atoms of a non-metal or metalloid to those atoms.", "The values leave out spin–orbit coupling.", "The remaining notes are on the crystal's structure and ground state.", "A partly filled 5f shell has several states in r²SCAN, and a calculation can end in one that is up to 0.1 eV per atom above the lowest, with another gap and another ranking of the magnetic orders.", "The ground state's moments on uranium are the spins alone, without the orbital moments that spin–orbit coupling brings. The real moments on uranium, and their order, may be quite different, or they may vanish.", "r²SCAN puts the filled 5f levels of uranium too high and the empty ones too low, so the real gap may be much wider than r²SCAN's.", "r²SCAN can choose the wrong magnetic order, or give one to a crystal that really has none."], "values": {"mean_charges_e": {"Na": 0.87, "Y": 2.04, "U": 2.12, "S": -1.36}, "charges_of_unlike_sites_e": {"S1": -1.46, "S2": -1.32}, "mean_basin_volumes_Å3": {"Na": 9.6, "Y": 14.5, "U": 19.3, "S": 34.1}}, "structure": {"cell": {"a": 7.991, "c": 19.887}, "sites": [["Na", "9d", 0.5, 0, 0.5], ["Y", "9e", 0.5, 0, 0], ["U", "3a", 0, 0, 0], ["S", "6c", 0, 0, 0.2574], ["S", "18h", 0.1648, 0.8352, 0.0742]], "relaxed_in": "r²SCAN", "starting_structure": "a calculated one from the Alexandria database"}, "ground_state": {"method": "r²SCAN", "program": "our DFT code", "energy_above_hull_meV_per_atom": 18, "magnetic_order": "antiferromagnetic"}, "run_times": {"this_property": ["Our DFT code, r²SCAN single point with Bader charges (30 atoms, 60 k-points, spin-polarised): 6.7 min on 16 vCPUs (AMD EPYC)."]}}